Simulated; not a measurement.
{"formula": "LiScPtGe", "space_group": "F-43m", "property": "band gap", "method": {"name": "HSE06, without phonons or spin–orbit coupling, but for the values that name the coupling", "program": "dft", "known_error": "In our tests on nine compounds of Pd, Pt or Ir without moments, none an oxide, fluoride or chloride, HSE06 missed the measured gap by 0.3 eV on average, either way."}, "notes": ["HSE06's band edges were sought on its k-mesh, at points where the ground state's bands lie at or near their edges, and where its own levels pointed to a narrower gap. So a place that symmetry doesn't fix is usually taken from those bands, and is only rough.", "The change that spin–orbit coupling makes to the gap is from HSE06 made self-consistent with it.", "Coordinates of k are in the reciprocal axes of the conventional cell."], "values": {"band_gap_eV": 1.34, "gap_type": "indirect", "valence_top_at": "near k = (0.22, 0.22, 0)", "conduction_bottom_at": "near k = (0.33, 0, 0)", "least_direct_gap_eV": 1.63, "least_direct_gap_at": "near k = (0.13, 0.12, 0)", "band_gap_with_spin_orbit_eV": 1.33, "least_direct_gap_with_spin_orbit_eV": 1.57}, "structure": {"cell": {"a": 6.257}, "sites": [["Li", "4a", 0, 0, 0], ["Sc", "4c", 0.25, 0.25, 0.25], ["Pt", "4b", 0.5, 0.5, 0.5], ["Ge", "4d", 0.75, 0.75, 0.75]], "relaxed_in": "r²SCAN", "starting_structure": "a calculated one from the Open Quantum Materials Database"}, "ground_state": {"method": "r²SCAN", "program": "dft", "energy_above_hull_meV_per_atom": 0, "band_gap_eV": 1.16, "band_gap_with_spin_orbit_eV": 1.14, "magnetic_order": "none"}, "notes_on_the_results": {"notes": ["At their nearest, the two edges' k-points lie 0.25 Å⁻¹ apart."]}, "run_times": {"this_property": ["HSE06 single point with band energies, 2 runs (4 atoms, bands at 4 k-points): 6 s (4×4×4 k-mesh) and 10 s (6×6×6 k-mesh) on 16 vCPUs (AMD EPYC).", "HSE06+SOC single point with band energies (4 atoms, 4×4×4 k-mesh, bands at 4 k-points): 24 s on 16 vCPUs (AMD EPYC).", "Together these used 11 vCPU-minutes."]}}